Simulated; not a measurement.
{"formula": "MgIn2N2", "space_group": "R-3m", "property": "refractive index and optical absorption", "method": {"name": "r²SCAN by independent particles, moved to HSE06's gap, without excitons, local fields, phonons or spin–orbit coupling", "program": "dft", "known_error": "In our tests on 54 crystals with direct gaps over 1.2 eV, it missed the refractive index measured below the gap by 3% on average, while Abbe numbers were about a quarter too high, and absorption near the edge was often only half the measured."}, "notes": ["The onsets share the error of HSE06's gap. In our tests on 150 semiconductors to which it gave 1 to 4 eV, HSE06 missed the measured gap by 0.3 eV on average, and was up to about 1 eV too narrow in ionic ones.", "Coordinates of k are in the reciprocal axes of the conventional cell."], "values": {"refractive_index_at_long_wavelengths": 2.89, "electronic_permittivity": 8.38, "refractive_index_at_589_nm": 3.05, "refractive_index_at_589_nm_by_polarisation": {"across c": 2.96, "along c": 3.25}, "birefringence_at_long_wavelengths": 0.434, "birefringence_at_589_nm": 0.298, "abbe_number": null, "onset_of_direct_absorption_at_1_per_μm_eV": 1.16, "onset_above_band_gap_eV": 0.12, "onset_of_direct_absorption_at_10_per_μm_eV": 2.4, "direct_absorption_at_589_nm_per_μm": 8.4, "efficiency_of_an_ideal_solar_cell_0.5_μm_thick_by_direct_absorption_percent": 28.6}, "structure": {"cell": {"a": 3.305, "c": 23.084}, "sites": [["Mg", "3a", 0, 0, 0], ["In", "6c", 0, 0, 0.4391], ["N", "6c", 0, 0, 0.2769]], "relaxed_in": "r²SCAN", "starting_structure": "a calculated one from the Alexandria database"}, "ground_state": {"method": "r²SCAN", "program": "dft", "energy_above_hull_meV_per_atom": 12, "magnetic_order": "none"}, "notes_on_the_results": {"notes": ["Every transition is moved up by 0.48 eV, which makes the least direct gap 1.12 eV, as in HSE06. The band gap in HSE06 is 1.05 eV, and without phonons nothing is absorbed between the two.", "The transition across r²SCAN's least direct gap, at the zone-boundary point k = (0, 0, 1.5), is allowed: its Kane energy 2|p|²/m is 4.19 eV, as a mean over polarisations (0.00 across c and 13 along c).", "Some polarisation reaches 1 per μm at 1.12 eV, and at 1.48 eV all of them do, a spread of 0.36 eV. By axis, it is first reached at 1.48 eV across c and 1.12 eV along c.", "Up to 8 eV, the mean ε₂, smoothed, has a peak of 12 at 4.8 eV.", "Light of 589 nm lies above the direct gap, so the index there is the real part of a complex one, which we haven't tested and which can change fast with the wavelength. The mean index doesn't rise from 656 nm to 486, where it is 3.07 and 3.07, so it has no Abbe number.", "Sunlight (AM1.5G) offers 45.8 mA/cm² above the band gap of 1.05 eV, of which a film 500 nm thick on a mirror, with no reflection at its front, absorbs 41.3 by direct transitions. With only the radiative loss of a perfect absorber with that gap, a film's efficiency would be 28.6%.", "The remaining notes are on the crystal's structure and ground state.", "At its size, the gap in r²SCAN is typically 20 to 40% too narrow, by our tests, and can be under half the real one."]}, "run_times": {"this_property": ["HSE06 single point with band energies (5 atoms, 256 k-points, bands at 3 k-points): 14 s on 16 vCPUs (AMD EPYC).", "r²SCAN single point with independent-particle optics, 2 runs (5 atoms, 338 k-points): 5 s (1 k-point for the optics, 8 empty bands) and 3.4 min (17 empty bands) on 4 vCPUs (AMD EPYC).", "Together these used 18 vCPU-minutes."]}}